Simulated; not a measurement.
{"formula": "YVO4", "space_group": "I4_1/a", "property": "a calculation that gave no result", "of": {"calculation": "a search for hops corrected by DFT", "settings": {"ion": "O", "by": "vacancy", "directions": 1}}, "method": {"name": "a search for hops corrected by DFT, for the crystal as relaxed in r²SCAN", "program": "UPET 0.3.1, and the DFT code"}, "notes": ["The remaining notes are on the crystal's structure and ground state.", "A real form can lie above another if it is made at high pressure or temperature. DFT can also misrank two forms, as r²SCAN puts rutile above anatase, and hcp Co above bcc.", "In our tests on thirteen oxides of pentavalent V, the gap in r²SCAN was from 13% narrower than the measured one to 30% wider, and more often wider."], "structure": {"origin_choice": 2, "cell": {"a": 5.028, "c": 11.203}, "sites": [["Y", "4a", 0, 0.25, 0.125], ["V", "4b", 0, 0.25, 0.625], ["O", "16f", 0.1446, 0.0034, 0.2946]], "relaxed_in": "r²SCAN", "starting_structure": "a calculated one from the Materials Project"}, "ground_state": {"method": "r²SCAN", "program": "dft", "energy_above_hull_meV_per_atom": 24, "magnetic_order": "none"}, "notes_on_the_results": {"notes": ["No barrier is given for O by vacancies, since DFT didn't settle the saddle in 10 steps from the learned potential's structure. The search ran in the learned potential PET-OMat, in a supercell of 96 atoms that repeats every 10.1 Å, with the crystal's lattice held. The vacancy is made by removing O²⁻, against a uniform background charge. Energies are counted from the vacancy's lowest form, and the potential's values, in the same supercell, are in brackets. Those values and all of the potential's other figures below come from structures that the potential relaxed and DFT didn't. The hops calculated in r²SCAN are one of 2.71 Å in the ac plane, with its saddle at 1.28 eV (0.82); one of 2.94 Å, at 1.33 eV (1.13); one of 2.75 Å, at 2.11 eV (0.71). DFT's steps broke off before they had settled the saddle at 2.11 eV, so that energy is only the last step's, and is no result. The potential's own energies, on structures that it relaxed and DFT didn't, give 0.82 eV in this supercell. Taken as they stand, DFT's give a path along a, or along a like direction in a separate row at 1.28 eV. That figure comes from a run that broke down, so it is no result. Within one search, any second potential only recalculates the energies, with no atom moved, and its figures aren't given here.", "The remaining notes are on the crystal's structure and ground state.", "The crystal lies 24 meV per atom above another structure of this formula, a measured one (COD 9009764) in space group I4_1/amd."]}, "run_times": {"this_calculation": ["The learned potential PET-MAD, relaxations and nudged elastic bands for a vacancy's hops, then single points of the smaller cell in PET-OMat (95 atoms, minima and saddles relaxed again with 191 atoms): 8.8 min on 16 vCPUs (Intel Xeon).", "The learned potential PET-OMat, relaxations and nudged elastic bands for a vacancy's hops, then single points of the smaller cell in PET-MAD (95 atoms, at least 6 paths, minima and saddles relaxed again with 191 atoms): 12 min on 16 vCPUs (AMD EPYC).", "The learned potential PET-OMat, finite-difference Hessian to precondition DFT's steps, 4 runs (95 atoms): 53 s to 1.8 min each on 4 vCPUs, summing to 5.4 min.", "r²SCAN single point, 28 runs (95 atoms, 1 k-point, charged cell): 21 to 36 s each on 4 vCPUs (AMD EPYC), summing to 13 min.", "Together these used 6.8 vCPU-hours."]}}